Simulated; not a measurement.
{"formula": "Zn2Ge2AsP3", "space_group": "C2", "property": "point defect", "of": {"defect": "Ge vacancy"}, "method": {"name": "HSE06 supercell at one k-point, with the atoms held where r²SCAN left them after a search in PBEsol, and corrected for its size", "program": "VASP 6.6.1, with our DFT code for the band gap and the permittivities, and pydefect 0.10.1 for the correction", "known_error": "This sort of defect wasn't checked systematically, but donors' levels deeper than 0.1 eV were 0.3 eV from measured ones on average, and anion vacancies' 0.5 eV."}, "notes": ["Charges from +2 to −4 were calculated, in a supercell of 48 atoms whose images lie 10.2 Å apart. There, at one mean-value k-point, away from Γ, VASP relaxed 52 defect structures with PBEsol, and then, with r²SCAN, the best at each charge that the defect held. A relaxation stops, often at its first step in the second functional, once it is predicted to gain under 4 meV more in the first or 8 meV in the second, and that gain is counted. One that runs out of steps may have up to 50 meV left. The size correction (after Kumagai and Oba) uses a static permittivity of 12.6 to 13.0 by axis.", "At a charge of −2 or above, the vacancy's holes can bond the anions around it in many ways. So further starting structures brought those anions together, or moved one towards the empty site. The most promising new structures, if any, were also relaxed in r²SCAN, and count where it finds them clearly lower. A still lower one isn't ruled out.", "The remaining notes are on the crystal's structure and ground state.", "The gap in r²SCAN is typically 20 to 30% too narrow, by our tests."], "caution": "Some of these results are doubtful; see the notes after them.", "values": {"host_band_gap_eV": 1.8, "stable_charges": null, "transition_levels": [{"charges": "+1/0", "above_valence_band_eV": 0.15, "below_conduction_band_eV": 1.65}, {"charges": "0/-2", "above_valence_band_eV": null, "below_conduction_band_eV": null}, {"charges": "-2/-4", "above_valence_band_eV": null, "below_conduction_band_eV": null}]}, "structure": {"cell": {"a": 12.142, "b": 5.493, "c": 5.511, "beta": 116.76}, "sites": [["Zn", "4c", 0.1291, 0, 0.8699], ["Ge", "4c", 0.1263, 0.5134, 0.381], ["As", "2a", 0, 0.2564, 0], ["P", "2b", 0, 0.7553, 0.5], ["P", "4c", 0.2501, 0.2594, 0.7441]], "relaxed_in": "r²SCAN", "starting_structure": "a calculated one from the Open Quantum Materials Database"}, "ground_state": {"method": "r²SCAN", "program": "our DFT code", "energy_above_hull_meV_per_atom": 4, "magnetic_order": "none"}, "notes_on_the_results": {"notes": ["VASP then ran HSE06 on seven of the defect's structures and on the perfect cell, with the atoms held. Those are the states that were stable in r²SCAN or might become so, and the hybrid hasn't tested any other charge. The valence-band top is the perfect cell's highest level, moved by r²SCAN's step from its k-point to the true top, and the gap of 1.8 eV is HSE06's by our DFT code.", "A hybrid can put a charge's structures and spins in another order than r²SCAN does, and tends to favour bonds between anions. So any other one that r²SCAN had relaxed was to be repeated too, if by r²SCAN's differences of energy it would come within 0.2 eV of being stable in HSE06, or within 0.8 eV where it has more such bonds than r²SCAN's choice. That added one run, at a charge of −2, but that changes none of the stable states.", "The level (+1/0) lies 0.15 eV above the valence-band top and 1.65 eV below the conduction-band bottom.", "At a charge of −4, its 3 nearest P (at first 2.34 Å away) move about 0.2 Å inwards, and its nearest As (at first 2.42 Å away) moves about 0.35 Å inwards. At a charge of −2, one As atom nearby moves 1.6 Å towards the site, and then has 2 P at 2.41 to 2.44 Å and 1 Zn at 2.62 Å. At a charge of 0, one As atom nearby moves 2.2 Å, into the empty site, and then has 3 P at 2.38 Å. At a charge of +1, with one unpaired electron and 46% of the atoms' spin on one Ge, one As atom nearby moves 2.1 Å, into the empty site, and then has 3 P at 2.37 Å.", "At a charge of 0 and +1 it has in effect become As on Ge's site beside a vacancy of As. No barrier to that change was calculated, so a plain vacancy may persist, with other levels. Only the nearest neighbours are listed, so longer bonds may be left out.", "Separate calculations, on this crystal or similar ones, suggest that, at a charge of −3 or −4, the vacancy may have a lower structure than this search found, in which an atom of another element has left its own site for the empty one. So the values that this is estimated to change most aren't given, and others may be off by some tenths of an eV. The other values and notes are for the structures that were found, which may persist behind a barrier that wasn't calculated."]}, "run_times": {"this_property": ["Our DFT code, r²SCAN single point (8 atoms, 60 k-points): 5 s on 4 vCPUs (AMD EPYC 9R45).", "Our DFT code, HSE06 single point with band energies (8 atoms, 5×5×5 k-mesh, bands at 4 k-points): 97 s on 16 vCPUs (AMD EPYC).", "Our DFT code, r²SCAN single point with band energies (8 atoms, 128 k-points, bands at 4 k-points): 7 s on 4 vCPUs (AMD EPYC 9R45).", "Our DFT code, r²SCAN DFPT Γ-point phonons, permittivity and Born charges with their ground state (8 atoms, 96 k-points, 384-point k-mesh for the density and further k-points of its own for the field's response): 97 s on 16 vCPUs (AMD EPYC).", "pydefect, finite-size charge corrections, 52 runs: 2 to 4 s each on 4 vCPUs (AMD EPYC), summing to 2.1 min.", "Its runs, timed or not, include those on the perfect crystal, and the semilocal search for the defect's structures."]}}